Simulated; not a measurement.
{"material": "amorphous SiO₂/largely crystalline HfO₂ with an oxide layer of 50% Dy and 50% Pa", "family": "dipole layers between amorphous silica and largely crystalline hafnia", "design": {"dopant": "Dy", "codopant": "Pa", "share": 50}, "added_cations_1e14_per_cm2": {"Dy": 3.63, "Pa": 3.63}, "method": "Learned potentials made this structure. NEP89 quenched the two films, and PET-MAD relaxed them, and then, with every mass set to 25 u, melted the middle of the stack at 5000 K, held it at 3200 K for 4.5 ps, cooled it to 1400 K in 9 ps and then to 100 K, and relaxed it. r²SCAN in our DFT code at 500 eV (PAW, Γ point, dipole correction) then relaxed it for up to 12 steps, towards 0.12 eV/Å. Atoms tagged 0 stayed where the potentials put them, and those tagged 2 moved as one body. The undoped stacks' and crystalline oxides' values were calculated beforehand in our DFT code, with the same PAW files. A threshold shift is the vacuum step of a blank, which is the same stack with a layer of HfO₂, less this stack's. The learned potential is poor for open 4f shells, so it melted Y in place of Dy, and only the DFT relaxation tells the two apart. There Dy is trivalent, with its 4f electrons held in the core, so their levels are left out of the gap.", "check_against_measurements": "This method missed its check: for six elements, differences between mean shifts were 0.32 V off, where 0.25 was allowed and predicting no change gives 0.44. That supports a large change's direction, and not its size. The other quantities are unchecked. Measured with Dy alone, in other stacks: about −0.25 V from a 1 nm cap, of which an unknown share reached the interface (Van Elshocht et al., Journal of Vacuum Science and Technology B 27, 209, 2009). No measured shift was compared for Pa.", "limits": "There is no silicon channel, gate metal or fixed charge, and the layer was put at the interface by hand. The potentials have no explicit long-range electrostatics. PET-MAD's energies favour large dipoles more than r²SCAN's do, so it probably exaggerates differences between layers. The slab's free faces can set its gap. The melt's height is fixed by an assumed volume for each oxide, which the added thickness mostly repeats.", "note": "This is one small glass. Its step scatters from glass to glass by 0.6 to 1.2 V, depending on the layer, so only the mean of many is a prediction. A state's shares are as our DFT code divides it among the atoms, and another division would give other shares.", "caution": "Some of these results are doubtful; see the notes after them.", "zero_of_the_shifts": "The blank only adds HfO₂ to HfO₂, which should shift nothing, yet its vacuum step lies 0.26 ± 0.05 V from that of the stack with no layer, for an unknown cause. So the zero of these shifts is unsure by about that much, and those from the blank were mostly more negative than the measured ones. This layer's mean shift is negative from the blank and positive from the stack with no layer, so the calculation doesn't show which way it moves a threshold.", "threshold_shift_of_all_cells_V": {"mean": -0.192, "standard_error": 0.068, "cells": 128, "mean_from_the_stack_with_no_layer": 0.073}, "r2SCAN": {"vacuum_step_hafnia_less_silica_eV": -0.855, "slab_gap_eV": 2.414, "highest_filled_state_shares": {"Si": 0.01, "O": 0.73, "Hf": 0.01, "Pa": 0.25, "Dy": 0.0}, "lowest_empty_state_shares": {"Si": 0.0, "O": 0.09, "Hf": 0.01, "Pa": 0.9, "Dy": 0.0}, "threshold_shift_V": -0.412, "largest_force_left_eV_per_angstrom": 0.085, "dopants": {"Dy": {"effective_coordination_number": 5.3, "oxygen_bond_angstrom": 2.282, "share_of_its_oxygens_on_Si": 0.43, "share_of_its_oxygens_on_Hf": 0.67}, "Pa": {"effective_coordination_number": 4.76, "oxygen_bond_angstrom": 2.137, "share_of_its_oxygens_on_Si": 0.29, "share_of_its_oxygens_on_Hf": 0.67}}, "Si_O_Si_bridges": 41, "oxygens_on_one_Si": 14, "O_O_bonds": 0}, "structure_from_the_learned_potentials": {"cell_angstrom": [10.5, 10.5, 30.0], "elements": "Si O Si O O O O O O Si O O Si O O O Si O O O Si O O O Si O O O O O Si O Si Si Si Si Si Si O O O O O Si Si O O O Si O O Si O Si Si O O Si O Si O O O O Si O O O O O Si O O O O Hf O O O O Hf O O Hf O Hf Hf O O O O O Hf O Hf O Hf O Hf Hf Hf O Hf O Hf O Hf O Hf O O Hf O O Hf O Hf O O O O O O Hf Hf Hf Hf O O O O Hf O O O O O O O O O Hf O O O Pa O O O O O O O Dy Pa O O Pa O Dy O O O Dy O Dy Pa O", "tags": "110101100111101110000000111110101111000111001001001010011001101110010001122221121222121211112112111212122211222112112211121112211222222211112212111111111111111111111111", "positions_angstrom": [[8.9, 3.636, 14.212], [10.067, 7.776, 12.566], [9.562, 9.841, 6.754], [7.972, 2.8, 15.273], [8.583, 8.67, 6.146], [8.808, 3.036, 12.732], [1.219, 0.984, 12.138], [3.155, 3.699, 8.309], [9.185, 4.072, 6.049], [2.116, 6.694, 10.772], [2.698, 0.359, 10.122], [8.284, 6.734, 10.723], [7.963, 8.145, 9.878], [2.905, 9.26, 8.041], [4.508, 8.942, 10.255], [6.872, 3.248, 17.847], [3.052, 9.359, 9.645], [1.441, 1.63, 7.744], [7.373, 2.01, 6.228], [2.531, 6.176, 7.759], [7.741, 3.559, 6.68], [5.068, 5.57, 8.039], [2.299, 7.861, 5.818], [6.284, 1.317, 8.5], [1.524, 0.341, 13.602], [1.46, 2.7, 10.05], [9.552, 8.58, 10.017], [3.228, 5.71, 10.113], [0.767, 4.298, 17.911], [8.574, 0.166, 7.771], [7.87, 5.881, 15.491], [7.752, 3.458, 8.336], [5.598, 9.627, 11.253], [6.9, 2.544, 9.39], [5.105, 2.23, 11.424], [7.748, 1.937, 12.208], [7.122, 0.737, 7.244], [2.515, 6.272, 6.141], [0.587, 4.054, 7.764], [1.304, 6.398, 14.837], [8.035, 0.501, 12.843], [0.536, 6.281, 10.572], [2.121, 0.061, 5.84], [1.067, 1.28, 6.176], [4.641, 5.954, 15.373], [4.037, 5.784, 5.664], [10.129, 0.573, 5.841], [2.069, 8.233, 10.25], [3.575, 5.255, 8.593], [0.416, 9.106, 7.265], [5.584, 3.164, 10.157], [7.108, 8.424, 6.845], [3.903, 5.878, 16.804], [5.492, 5.781, 6.478], [1.964, 9.177, 6.715], [5.542, 9.343, 12.86], [4.228, 4.663, 14.463], [1.657, 3.068, 8.481], [7.347, 8.009, 8.404], [2.197, 1.621, 11.005], [7.044, 9.11, 10.767], [6.373, 9.893, 6.685], [2.419, 6.795, 12.355], [3.514, 2.355, 11.712], [9.831, 7.266, 11.007], [0.985, 2.749, 5.466], [1.237, 5.369, 5.593], [7.868, 2.018, 10.576], [6.233, 7.219, 6.212], [6.572, 4.59, 6.152], [0.334, 4.105, 6.164], [8.622, 5.15, 16.725], [10.368, 3.521, 14.875], [2.277, 8.327, 22.713], [0.514, 3.394, 24.528], [4.026, 7.214, 23.0], [5.772, 5.807, 22.514], [0.483, 1.867, 20.876], [4.231, 1.915, 20.862], [7.53, 0.587, 24.465], [4.007, 9.624, 18.26], [4.022, 3.398, 24.526], [0.52, 0.585, 24.471], [4.02, 1.963, 23.002], [9.311, 3.252, 19.28], [0.526, 7.211, 23.006], [9.286, 8.046, 20.187], [7.518, 3.397, 24.524], [4.251, 2.854, 17.603], [6.811, 4.486, 20.203], [7.916, 9.724, 20.092], [2.273, 3.192, 19.634], [9.268, 4.546, 24.101], [9.499, 5.946, 19.553], [5.994, 10.337, 20.499], [2.264, 0.55, 22.516], [9.186, 1.006, 20.128], [0.839, 1.285, 16.662], [2.81, 1.598, 16.453], [2.268, 4.546, 24.101], [2.416, 1.213, 20.361], [5.77, 3.078, 22.706], [1.343, 7.831, 13.604], [4.018, 5.838, 24.468], [0.516, 1.96, 22.999], [4.032, 8.646, 24.528], [8.04, 4.838, 18.652], [0.545, 7.368, 20.95], [5.771, 4.548, 24.095], [7.526, 8.646, 24.526], [5.776, 8.33, 22.705], [5.804, 6.319, 20.191], [2.123, 5.928, 19.408], [9.269, 5.806, 22.521], [2.367, 7.842, 20.263], [0.096, 9.822, 19.992], [9.279, 9.799, 24.097], [9.279, 8.328, 22.713], [4.576, 4.764, 19.331], [2.587, 0.707, 18.413], [7.939, 9.962, 15.999], [0.531, 8.643, 24.534], [9.375, 8.304, 18.141], [5.553, 2.946, 19.379], [2.99, 4.571, 18.001], [7.521, 1.962, 22.995], [5.779, 9.796, 24.096], [4.075, 7.093, 20.924], [3.016, 9.929, 16.271], [5.773, 0.554, 22.514], [7.517, 5.839, 24.473], [7.526, 7.213, 23.0], [4.022, 0.587, 24.47], [2.267, 3.074, 22.716], [9.274, 0.553, 22.51], [2.262, 5.802, 22.518], [3.477, 9.78, 20.356], [7.245, 1.642, 20.694], [5.433, 0.703, 18.82], [9.291, 0.825, 18.188], [0.52, 5.835, 24.478], [2.277, 9.796, 24.102], [7.519, 7.241, 20.921], [9.268, 3.081, 22.708], [5.389, 0.696, 11.026], [0.572, 4.485, 19.959], [5.385, 9.009, 16.74], [0.31, 9.862, 14.18], [6.25, 5.516, 15.639], [8.415, 5.198, 14.125], [2.195, 1.536, 14.431], [2.626, 9.566, 13.47], [2.335, 8.455, 18.392], [8.633, 9.367, 13.985], [4.522, 9.595, 14.765], [5.571, 8.628, 19.317], [1.335, 4.206, 12.431], [1.917, 4.272, 14.173], [4.75, 1.187, 15.358], [9.77, 2.7, 16.98], [6.906, 6.592, 18.385], [7.989, 7.492, 15.42], [2.39, 3.593, 16.146], [5.871, 3.074, 15.842], [6.195, 2.489, 12.625], [0.532, 9.94, 17.801], [7.382, 8.638, 17.435], [4.422, 7.427, 14.715]]}, "structure_after_r2SCAN": {"cell_angstrom": [10.5, 10.5, 30.0], "elements": "Si O Si O O O O O O Si O O Si O O O Si O O O Si O O O Si O O O O O Si O Si Si Si Si Si Si O O O O O Si Si O O O Si O O Si O Si Si O O Si O Si O O O O Si O O O O O Si O O O O Hf O O O O Hf O O Hf O Hf Hf O O O O O Hf O Hf O Hf O Hf Hf Hf O Hf O Hf O Hf O Hf O O Hf O O Hf O Hf O O O O O O Hf Hf Hf Hf O O O O Hf O O O O O O O O O Hf O O O Pa O O O O O O O Dy Pa O O Pa O Dy O O O Dy O Dy Pa O", "tags": "110101100111101110000000111110101111000111001001001010011001101110010001122221121222121211112112111212122211222112112211121112211222222211112212111111111111111111111111", "positions_angstrom": [[8.803, 3.867, 14.191], [10.064, 7.869, 12.553], [9.562, 9.841, 6.754], [7.895, 3.056, 15.279], [8.583, 8.67, 6.146], [8.692, 3.223, 12.727], [1.134, 1.063, 12.125], [3.155, 3.699, 8.309], [9.185, 4.072, 6.049], [2.072, 6.705, 10.765], [2.621, 0.361, 10.131], [8.252, 6.785, 10.751], [7.934, 8.178, 9.888], [2.905, 9.26, 8.041], [4.455, 8.968, 10.299], [6.808, 3.548, 17.845], [3.012, 9.372, 9.648], [1.441, 1.63, 7.744], [7.373, 2.01, 6.228], [2.531, 6.176, 7.759], [7.741, 3.559, 6.68], [5.068, 5.57, 8.039], [2.299, 7.861, 5.818], [6.284, 1.317, 8.5], [1.456, 0.496, 13.612], [1.421, 2.726, 10.038], [9.519, 8.622, 10.011], [3.197, 5.724, 10.109], [0.712, 4.6, 17.92], [8.574, 0.166, 7.771], [7.8, 6.113, 15.483], [7.752, 3.458, 8.336], [5.565, 9.692, 11.246], [6.879, 2.56, 9.38], [5.06, 2.273, 11.367], [7.693, 2.064, 12.215], [7.122, 0.737, 7.244], [2.515, 6.272, 6.141], [0.587, 4.054, 7.764], [1.282, 6.581, 14.81], [8.007, 0.65, 12.878], [0.488, 6.31, 10.573], [2.121, 0.061, 5.84], [1.067, 1.28, 6.176], [4.588, 6.206, 15.363], [4.037, 5.784, 5.664], [10.129, 0.573, 5.841], [2.025, 8.235, 10.212], [3.575, 5.255, 8.593], [0.416, 9.106, 7.265], [5.549, 3.203, 10.102], [7.108, 8.424, 6.845], [3.829, 6.174, 16.782], [5.492, 5.781, 6.478], [1.964, 9.177, 6.715], [5.513, 9.508, 12.869], [4.184, 4.898, 14.485], [1.657, 3.068, 8.481], [7.347, 8.009, 8.404], [2.143, 1.647, 10.994], [7.003, 9.153, 10.761], [6.373, 9.893, 6.685], [2.384, 6.875, 12.343], [3.474, 2.363, 11.679], [9.801, 7.318, 11.015], [0.985, 2.749, 5.466], [1.237, 5.369, 5.593], [7.838, 2.075, 10.586], [6.233, 7.219, 6.212], [6.572, 4.59, 6.152], [0.334, 4.105, 6.164], [8.587, 5.385, 16.697], [10.29, 3.785, 14.821], [2.222, 8.676, 22.689], [0.459, 3.742, 24.504], [3.971, 7.562, 22.976], [5.716, 6.156, 22.49], [0.428, 2.234, 20.853], [4.175, 2.234, 20.828], [7.475, 0.936, 24.441], [3.959, 9.931, 18.245], [3.967, 3.746, 24.502], [0.465, 0.934, 24.447], [3.964, 2.311, 22.978], [9.267, 3.59, 19.265], [0.471, 7.559, 22.982], [9.22, 8.349, 20.198], [7.463, 3.745, 24.5], [4.182, 3.154, 17.583], [6.745, 4.802, 20.19], [7.879, 10.053, 20.095], [2.219, 3.514, 19.605], [9.213, 4.895, 24.077], [9.444, 6.249, 19.528], [5.942, 10.681, 20.482], [2.209, 0.899, 22.492], [9.137, 1.333, 20.107], [0.765, 1.55, 16.621], [2.74, 1.861, 16.432], [2.213, 4.894, 24.077], [2.353, 1.538, 20.332], [5.715, 3.427, 22.682], [1.336, 7.976, 13.563], [3.963, 6.186, 24.444], [0.461, 2.309, 22.975], [3.977, 8.994, 24.504], [7.975, 5.138, 18.635], [0.485, 7.696, 20.928], [5.716, 4.896, 24.071], [7.47, 8.995, 24.502], [5.721, 8.679, 22.681], [5.74, 6.622, 20.167], [2.047, 6.222, 19.394], [9.214, 6.155, 22.496], [2.306, 8.138, 20.238], [0.075, 10.173, 19.978], [9.224, 10.147, 24.073], [9.224, 8.677, 22.689], [4.518, 5.091, 19.29], [2.523, 1.01, 18.386], [7.912, 10.188, 15.969], [0.476, 8.992, 24.51], [9.29, 8.63, 18.16], [5.486, 3.266, 19.364], [2.91, 4.856, 17.961], [7.466, 2.311, 22.971], [5.724, 10.144, 24.072], [4.03, 7.432, 20.889], [2.985, 10.208, 16.264], [5.718, 0.902, 22.49], [7.462, 6.188, 24.449], [7.471, 7.562, 22.976], [3.967, 0.936, 24.446], [2.212, 3.423, 22.692], [9.219, 0.902, 22.486], [2.207, 6.151, 22.494], [3.459, 10.102, 20.323], [7.176, 1.976, 20.661], [5.384, 1.018, 18.79], [9.24, 1.152, 18.178], [0.465, 6.184, 24.454], [2.222, 10.145, 24.078], [7.456, 7.562, 20.896], [9.213, 3.429, 22.684], [5.357, 0.749, 10.947], [0.508, 4.799, 19.961], [5.347, 9.318, 16.7], [0.264, 10.006, 14.195], [6.186, 5.762, 15.663], [8.299, 5.428, 14.097], [2.107, 1.735, 14.4], [2.593, 9.753, 13.488], [2.278, 8.773, 18.383], [8.608, 9.509, 14.006], [4.481, 9.857, 14.757], [5.568, 8.958, 19.256], [1.31, 4.27, 12.393], [1.866, 4.434, 14.129], [4.668, 1.464, 15.343], [9.731, 3.019, 16.952], [6.86, 6.89, 18.356], [7.913, 7.724, 15.453], [2.305, 3.841, 16.118], [5.784, 3.343, 15.854], [6.117, 2.555, 12.584], [0.466, 10.228, 17.796], [7.307, 8.942, 17.459], [4.394, 7.686, 14.705]]}, "notes_on_the_results": {"known_limit": "Where our DFT code holds a lanthanide's 4f shell in the core, it uses pslibrary's PAW files with an added f projector. That projector was set by agreement with VASP, so a repeat in VASP isn't wholly independent. "}, "run_times": ["melt and quench of 2 cells with the learned potential PET-MAD, 64 runs (168 atoms): 2,068 to 5,717 s each on 4 vCPUs (AMD EPYC, Intel Xeon).", "r²SCAN relaxation in our DFT code, 128 runs (168 atoms): 324 to 1,745 s each on 16 vCPUs (AMD EPYC, Intel Xeon).", "HSE06 single point in our DFT code, 4 runs (168 atoms): 558 to 1,203 s each on 16 vCPUs (AMD EPYC, Intel Xeon)."]}